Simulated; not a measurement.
{"formula": "YMg5Rh6", "space_group": "Cmmm", "property": "plasma frequency and Fermi velocity", "method": {"name": "r²SCAN", "program": "The DFT code and BoltzTraP2 26.3.1", "known_error": "In our tests on 28 metals, its plasma frequencies missed the measured ones by 13% in the median and were mostly too high, most of all in the magnets Fe and FeSn, at 1.7 and 2.6 times the measured."}, "notes": ["BoltzTraP2 interpolated the bands from 1222 irreducible k-points. The sums over the Fermi surface are at 300 K, without spin–orbit coupling. The plasma frequency is Drude's, unscreened. All electrons are taken to have one mean free path λ, which isn't calculated. Correlations that make electrons heavier are left out."], "values": {"plasma_frequency_eV": 5.37, "rms_fermi_velocity_1e5_m_per_s": 6.28, "resistivity_times_mean_free_path_1e-16_ohm_m2": 11.0, "lowest_plasma_frequency_eV": 5.18, "highest_plasma_frequency_eV": 5.6, "resistivity_times_mean_free_path_along_best_axis_1e-16_ohm_m2": 10.4, "resistivity_times_mean_free_path_along_worst_axis_1e-16_ohm_m2": 11.8}, "structure": {"cell": {"a": 4.447, "b": 13.326, "c": 6.322}, "sites": [["Y", "2a", 0, 0, 0], ["Mg", "2d", 0, 0, 0.5], ["Mg", "4i", 0, 0.3294, 0], ["Mg", "4j", 0, 0.3334, 0.5], ["Rh", "4l", 0, 0.5, 0.2623], ["Rh", "8n", 0, 0.1698, 0.2569]], "relaxed_in": "r²SCAN", "starting_structure": "a calculated one from the Alexandria database"}, "ground_state": {"method": "r²SCAN", "program": "dft", "energy_above_hull_meV_per_atom": 1, "magnetic_order": "none"}, "notes_on_the_results": {"notes": ["The plasma frequency is 5.60 eV along a, 5.34 along c and 5.18 along b, with a root mean square of 5.37. On their own k-mesh, these sums have 0.44 states per eV and atom at the Fermi level.", "The resistivity times λ is 10.4 × 10⁻¹⁶ Ω m² along a, 11.0 along c and 11.8 along b, with a harmonic mean of 11.0."]}, "run_times": {"this_property": ["r²SCAN single point with band energies, 8 runs (12 atoms, 270 k-points): from 9 s (bands at 83 k-points) to 20 s (bands at 611 k-points) on 16 vCPUs (AMD EPYC), summing to 2.0 min.", "BoltzTraP2, band interpolation and Boltzmann transport, 4 runs (12 atoms, 7 bands): from 7 s (83 irreducible k-points) to 16 s (1,222 irreducible k-points) on 4 vCPUs (AMD EPYC), summing to 41 s.", "Together these used 36 vCPU-minutes."]}}